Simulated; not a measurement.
{"formula": "CsRb2PuF6", "space_group": "P2_1/c", "property": "relaxed structure and formation energy", "method": {"name": "r²SCAN", "program": "dft", "known_error": "On compounds of Pa to Cm in our tests, with or without rVV10, it missed over 50 measured formation enthalpies by 0.07 to 0.08 eV per atom and 147 volumes by 2.2% on average."}, "notes": ["A learned potential took the relaxation's first steps, and DFT finished it. No distortion of lower symmetry was looked for, except any that an order of spins or orbitals brings, so the crystal may be unstable against one.", "The values with spin–orbit coupling rest on a further run, with no atom moved and the spins started along c. All the others leave it out. With Pa to Cm we haven't tested the coupling's effect on the formation energy against measurement, and it can differ much between functionals and between programs.", "The hull is built from a list of measured and predicted phases of these elements, in the same method. Most of those were relaxed by a learned potential and then loosely by DFT, which in a few left the potential's cell as it was.", "In our tests the cohesive energies of Th to Cm missed by up to 1 eV per atom.", "The density takes Pu's mass number as 244.", "A label such as F1 counts that element's sites, in the structure's order.", "The formation energy is relative to bcc Cs, bcc Rb, distorted δ-Pu (not its usual form, antiferromagnetic in r²SCAN, unlike the real metal) and F₂ molecules.", "Our list of phases has no other structure of this formula, so none was compared.", "A partly filled 5f shell has several states in r²SCAN, and a calculation can end in one that is up to 0.1 eV per atom above the lowest, with another gap and another ranking of the magnetic orders.", "The moments on plutonium are the spins alone, without the orbital moment, which opposes the spin and is usually as large or larger. The real moments on plutonium, and their order, may be quite different, or they may vanish. With five 5f electrons plutonium's real moment is about 1 μB at most, and with six it is zero, so a larger spin here doesn't mean a larger real moment.", "Plutonium has no stable isotope, so this crystal is radioactive.", "With spin–orbit coupling a gap in r²SCAN is usually too narrow, so it needn't be nearer the real one than the gap without.", "r²SCAN can choose the wrong magnetic order, or give one to a crystal that really has none."], "caution": "Some of these results are doubtful; see the notes after them.", "values": {"formation_energy_eV_per_atom": -3.395, "energy_above_hull_meV_per_atom": 33, "cohesive_energy_eV_per_atom": 4.46, "band_gap_eV": 1.34, "gap_is_direct": false, "least_direct_gap_eV": 1.35, "density_g_per_cm3": 4.75, "volume_Å3_per_atom": 23.13, "magnetic_order": "ferromagnetic", "kind_of_order_is_decided_in_this_method": false, "net_moment_μB_per_formula_unit": 5.0, "formation_energy_with_spin_orbit_eV_per_atom": -3.381, "band_gap_with_spin_orbit_eV": 1.07, "dimensions_of_bonding": 3, "is_polar": false, "nearest_neighbours_Å": {"Pu–F": 2.27, "Rb–F": 2.77, "Cs–F": 2.86}, "neighbours": {"Cs": "6 F (2 at 2.86, 2 at 3.01 and 2 at 3.04 Å) [CsF₆ octahedron, angles 73 to 107°]", "Rb": "7 F (6 at 2.77 to 2.97 and 1 at 3.62 Å) [1 more F at 4.09 Å]", "Pu": "6 F (2 at 2.27, 2 at 2.28 and 2 at 2.33 Å) [PuF₆ octahedron, angles 84 to 96°]", "F1": "1 Pu at 2.27 Å, 3 Rb (1 at 2.77, 1 at 2.97 and 1 at 3.62 Å) and 1 Cs at 2.86 Å", "F2": "1 Pu at 2.33 Å, 2 Rb at 2.81 and 2.94 Å and 1 Cs at 3.04 Å", "F3": "1 Pu at 2.28 Å, 2 Rb at 2.80 Å and 1 Cs at 3.01 Å"}, "shortest_distances_of_other_pairs_Å": {"Cs–Rb": 3.94}, "lowest_mixture_of_other_formulas": [{"formula": "Rb2PuF5", "space_group": "Pnma", "share_of_atoms": 0.4, "formation_energy_eV_per_atom": -3.571, "structure_is_from": "Alexandria"}, {"formula": "Cs2PuF5", "space_group": "Pnma", "share_of_atoms": 0.4, "formation_energy_eV_per_atom": -3.565, "structure_is_from": "Alexandria"}, {"formula": "RbF", "space_group": "Fm-3m", "share_of_atoms": 0.2, "formation_energy_eV_per_atom": -2.87, "structure_is_from": "the Materials Project"}], "energy_above_that_mixture_meV_per_atom": 33}, "structure": {"cell": {"a": 6.803, "b": 7.147, "c": 11.478, "beta": 124.02}, "sites": [["Cs", "2a", 0, 0, 0], ["Rb", "4e", 0.2161, 0.0416, 0.7296], ["Pu", "2d", 0.5, 0, 0.5], ["F", "4e", 0.1843, 0.1557, 0.4712], ["F", "4e", 0.2325, 0.7475, 0.8969], ["F", "4e", 0.4188, 0.1011, 0.2891]], "relaxed_in": "r²SCAN", "before_relaxation": {"source": "a calculated one from the Alexandria database", "space_group": "P2_1/c", "cell": {"a": 6.873, "b": 7.179, "c": 11.752, "beta": 123.95}, "sites": [["Cs", "2a", 0, 0, 0], ["Rb", "4e", 0.2187, 0.0393, 0.7297], ["Pu", "2d", 0.5, 0, 0.5], ["F", "4e", 0.1829, 0.1563, 0.4686], ["F", "4e", 0.2405, 0.7495, 0.9023], ["F", "4e", 0.4125, 0.095, 0.2901]]}}, "notes_on_the_results": {"notes": ["The lowest orders that were compared lie within 1 meV per magnetic atom of each other, so in this method the crystal would order only below about 10 K, if at all, unless other pairs of spins couple more strongly.", "The magnetic order is undecided, since the lowest states are too close to rank with confidence.", "The band gap is indirect, from Γ to the zone-boundary point k = (0.5, 0, 0). Both edges of the gap belong to the majority spin. The least direct gap within one spin lies at Γ. r²SCAN puts the filled 5f levels of plutonium too high and the empty ones too low, so the real gap may be much wider than r²SCAN's, as it was by 1.5 to 2 eV in our tests of three dioxides. Here k is in the reciprocal axes of the conventional cell."]}, "run_times": {"relaxation_and_ground_state": ["The learned potential PET-OMat, first guess at the structure, which DFT may not use (20 atoms): 9 s on 4 vCPUs (AMD EPYC).", "r²SCAN single point, 5 runs (20 atoms, spin-polarised): from 65 s (16 k-points, light settings) to 4.5 min (24 k-points) on 4 vCPUs (Intel Xeon), summing to 10 min.", "r²SCAN single point, 11 runs (spin-polarised): from 30 s (40 atoms, 9 k-points, light settings) to 5.0 min (40 atoms, 50 k-points) on 16 vCPUs (Intel Xeon), summing to 17 min.", "r²SCAN relaxation (20 atoms, 24 k-points, spin-polarised, 8 steps): 10 min on 16 vCPUs (Intel Xeon).", "r²SCAN single point with band energies, 3 runs (20 atoms, spin-polarised): from 43 s (18 k-points, bands at 15 k-points) to 2.9 min (100 k-points, bands at 70 k-points) on 16 vCPUs (Intel Xeon), summing to 5.7 min.", "r²SCAN+SOC single point with band energies, 2 runs (20 atoms, 18 k-points): 6.2 min (bands at 15 k-points) and 10 min (with a search for the band edges over many further k-points) on 16 vCPUs (Intel Xeon).", "Together these used 14 vCPU-hours."]}}